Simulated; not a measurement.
{"series": "Zn in place of the Ga on the dangling bonds in a stack of Si₃N₄ on the polar faces of GaN", "what_changes": "the site", "about": "These values are gathered from the members' own records, and the series may have further members that aren't given here. A pair of members is compared in the methods that have both. The methods disagree on it if two put it in opposite orders, each by more than any stated margin, and it's otherwise too close to tell if one is within that margin. Signs are counted likewise. A percentage is null where the mean size is within the margin. Agreement between methods doesn't show that they're right.", "quantities": [{"quantity": "the energy that passivation takes up, in eV, with atoms exchanged with their elements and the Fermi level at mid-gap in GaN", "methods_and_checks": ["Plane-wave PAW DFT, with waves that fade out about a cutoff of 510 eV and end at 561, the one k-point (¼, ¼, ¼) and 0.01 eV of Gaussian smearing. The meta-GGA r²SCAN and the screened hybrid HSE06 each relaxed all the atoms, at a fixed lattice. The learned potential PET-MAD proposed the forms. Each defect is in its lowest held charge, and a group such as OH is whole unless a note says otherwise. A layer's band edges are calculated apart, in the same functional on a k-mesh, and lined up by the potential at its inner atoms. They are the bulk material's, and lack a thin layer's confinement, though a monolayer's are those of the lone sheet. A crystal's have r²SCAN's shift from spin–orbit coupling, which nothing else has, and a glass's lie in the tails of its bands. Against 10 measured activation energies of H₂'s reaction with dangling bonds and of the H's loss, with zero-point terms, HSE06 was 0.35 eV off on average (16% of their size). That missed our marks, but beat predicting no change between like cases. The others' mean misses were: HISS 0.36 eV (17%), r²SCAN 0.39 eV (18%). At the Si and Ge of a channel, its barriers counted from H₂ in the gas were on average 0.33 eV too low (21%), and its energies to free an H atom 0.48 eV too high (18%). Some of the measured barriers count from H₂ dissolved in the oxide, which could move that first error by 0.1 eV (6%) either way. Those are all in Si, SiGe, SiC or SiO₂, and no other material's, passivant's or step's energy was checked. r²SCAN's anharmonic X–H stretches were on average 2.6% from 12 measured ones, some of them on free surfaces. That failed our check, as it did no better between like cases than predicting no change. Against 10 measured levels of dangling bonds at Si and SiC under SiO₂, HSE06 was 0.58 eV off on average (28% of the gap). That failed our check, as it did no better between like cases than predicting no change. On Si its +1/0 levels were on average 0.31 eV too low (28%), and its 0/−1 levels 0.13 eV too high (12%). On SiC those of a C adatom over a second-layer C, which may not be the measured centre, were 2.01 eV too high (62%). On the hollow site, which was tried afterwards, its +1/0 level was 0.43 eV too low (13%), and its 0/−1 level 0.92 eV too high (28%). Against 46 measured levels of main-group defects in bulk crystals, placed in the middle of such stacks' channels, HSE06 gave a value for 43, and was 0.13 eV off on average (7% of the gap). That missed our marks, but beat predicting no change between like cases. Against 24 measured levels of transition metals placed likewise, HSE06 was 0.18 eV off on average (13% of the gap). That passed our check. Against 9 measured levels in insulators, which are less surely assigned, HSE06 gave a value for 7, and was 0.54 eV off on average (8% of the insulator's calculated gap), mostly too low. That missed our marks, but beat predicting no change between like cases. Against 36 measured valence offsets at insulators, HSE06 was 0.73 eV off on average (36% of their size), mostly too low. That missed our marks, but beat predicting no change between like cases. HSE06's isotropic hyperfine couplings were a median of 22% from 9 measured ones. That missed our marks, but beat predicting no change between like cases. For Si₃N₄ on the polar faces of GaN, the HSE06 barrier for holes from amorphous Si₃N₄ into GaN, at its (0001) face, is 0.10 eV (23%) over the median of 4 laboratories' measurements, which span 1.6 eV. For Si₃N₄ on the polar faces of GaN, the HSE06 barrier for holes from GaN into amorphous Si₃N₄, at its (000-1) face, is 0.51 eV (11% of the latter layer's calculated gap) under the median of 2 laboratories' measurements. At the nitride's K centre (a dangling bond on Si with three N behind it), HSE06 had the neutral's spin on that Si, as measured, at 6 of 6 sites, and the measured negative U at 2 of 6 sites (with no value at 1). The mean of its two levels was 1.22 eV too low (27% of the gap). This is no independent check. "], "members": [{"member": "a dangling bond on Ga, backed by three N, at H159, 0.6 Å into the GaN from interface 1, the Ga face, (0001), of GaN under Si₃N₄", "note": "At mid-gap HSE06 has the charge +1 when bare, and 0 with the passivant.", "HSE06": 0.47, "HISS": 0.45, "r²SCAN": 0.32}, {"member": "a dangling bond on Ga, backed by three N, at H160, 0.6 Å into the GaN from interface 1, the Ga face, (0001), of GaN under Si₃N₄", "note": "At mid-gap HSE06 has the charge +1 when bare, and 0 with the passivant. Bare: In HSE06's charge −1 every held start rebonded, so that the defect left the site at which it was made, or spread into the glass. A level to a charge that stayed includes that rearrangement, which needn't be undone when the carrier returns.", "HSE06": 0.6, "HISS": 0.56, "r²SCAN": 0.46}], "agreement": {"margin": 0.05, "all methods": {"on_each_member's_sign": {"agree": 2, "disagree": 0}, "on_each_pair's_order": {"agree": 1, "disagree": 0}}, "HISS against HSE06": {"on_each_member's_sign": {"agree": 2, "disagree": 0}, "on_each_pair's_order": {"agree": 1, "disagree": 0}, "mean_difference": -0.03, "mean_absolute_difference_as_percent_of_the_mean_size": 5.6, "mean_absolute_difference_in_changes_between_members_as_percent_of_their_mean_size": 15.4}, "r²SCAN against HSE06": {"on_each_member's_sign": {"agree": 2, "disagree": 0}, "on_each_pair's_order": {"agree": 1, "disagree": 0}, "mean_difference": -0.145, "mean_absolute_difference_as_percent_of_the_mean_size": 27.1, "mean_absolute_difference_in_changes_between_members_as_percent_of_their_mean_size": 7.7}}}]}